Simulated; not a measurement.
{"material": "amorphous Zn₅₆Si₃₀Sn₁₄ oxide", "nominal_atomic_percent": {"O": 59.02, "Si": 12.3, "Sn": 5.74, "Zn": 22.95}, "how_its_cells_were_made": "The learned potential PET-MAD-S 1.6 cooled 6 melts of about 100 atoms (starting temperature 3300 to 4000 K) at 72 to 89 K/ps, with its pressure corrected to DFT's, to 45% of their starting temperature, and then to 300 K in a few ps. VASP, in r²SCAN+rVV10 without spin, then relaxed each glass's atoms and volume at 0 K. Springs kept the hot anions from pairing. So fast a quench leaves more disorder than a real glass has, and the composition may really crystallise or unmix.", "cell": "Number 1 of 6. One cell's values scatter about the glass's.", "atoms_in_the_cell": {"O": 59, "Si": 12, "Sn": 6, "Zn": 23}, "structure": {"method": "A learned potential's quench, last relaxed in r²SCAN+rVV10 by our DFT code.", "cubic_cell_side_angstrom": 10.576, "positions_angstrom": {"O": [[6.54, 4.86, 2.26], [6.26, 1.31, 8.63], [4.93, 3.99, 7.88], [5.16, 7.3, 6.45], [5.69, 3.05, 5.6], [0.96, 8.83, 3.42], [2.43, 1.29, 9.16], [7.68, 1.18, 0.35], [2.64, 3.66, 4.56], [8.83, 3.72, 1.75], [10.1, 5.63, 7.48], [7.01, 6.44, 8.26], [5.19, 5.77, 10.48], [2.94, 2.35, 6.83], [8.47, 9.96, 5.78], [0.39, 2.4, 7.8], [3.62, 8.89, 2.88], [0.26, 1.69, 0.07], [1.25, 6.0, 4.23], [7.7, 3.33, 9.52], [8.45, 8.84, 3.34], [3.47, 0.51, 4.33], [0.95, 3.92, 2.57], [8.82, 0.36, 8.3], [0.04, 3.7, 5.04], [7.81, 3.41, 4.09], [6.78, 9.01, 8.08], [0.4, 0.77, 5.09], [3.24, 3.77, 1.02], [4.83, 5.43, 4.49], [7.3, 0.88, 3.61], [4.21, 8.27, 0.51], [8.39, 6.33, 0.05], [3.23, 5.99, 2.22], [7.48, 7.42, 5.48], [2.85, 8.76, 5.48], [8.1, 1.93, 6.18], [5.76, 10.08, 1.65], [4.76, 2.56, 2.95], [2.37, 3.89, 8.86], [0.74, 9.79, 7.27], [1.72, 7.67, 8.2], [5.27, 2.55, 0.06], [9.78, 0.75, 2.49], [8.53, 9.14, 0.66], [4.53, 7.58, 8.69], [8.77, 5.75, 3.59], [2.65, 6.25, 10.09], [5.42, 0.53, 6.24], [9.87, 8.19, 9.03], [2.31, 0.63, 1.23], [5.43, 9.15, 4.55], [1.08, 9.77, 9.92], [2.72, 5.6, 6.77], [0.6, 6.85, 1.61], [0.3, 4.82, 10.21], [7.87, 4.45, 6.51], [9.92, 7.84, 5.29], [5.89, 7.48, 2.36]], "Si": [[4.95, 8.72, 1.89], [8.01, 4.49, 2.92], [1.18, 4.4, 4.16], [4.1, 6.94, 10.2], [3.91, 9.53, 4.42], [6.66, 2.08, 10.03], [6.01, 7.6, 7.8], [7.31, 3.23, 5.59], [1.53, 0.7, 10.39], [8.48, 8.57, 4.93], [0.7, 8.88, 8.58], [1.98, 2.52, 8.18]], "Sn": [[1.69, 5.17, 1.04], [7.78, 10.37, 2.05], [7.16, 0.24, 7.05], [3.23, 7.47, 6.94], [4.52, 4.5, 2.66], [4.04, 4.32, 6.0]], "Zn": [[9.09, 1.06, 4.39], [10.27, 7.06, 3.4], [9.04, 4.5, 0.03], [9.23, 1.64, 9.68], [8.28, 9.39, 9.41], [4.15, 4.05, 9.81], [2.12, 1.7, 5.05], [0.78, 9.29, 5.31], [4.81, 1.9, 7.44], [10.32, 2.5, 1.92], [5.86, 7.21, 4.4], [9.73, 7.65, 0.7], [0.93, 10.42, 2.51], [8.93, 6.49, 8.7], [10.23, 0.76, 6.93], [1.27, 5.54, 8.55], [6.76, 4.52, 8.2], [8.94, 6.03, 5.71], [3.89, 1.83, 1.41], [6.73, 6.4, 0.99], [2.22, 7.41, 3.02], [5.5, 1.25, 4.26], [10.04, 3.83, 6.83]]}}, "density": {"method": "The volume that VASP's r²SCAN+rVV10 gave after the learned potential's quench.", "known_error": "It was 4% from the measured density (root mean square) in 45 oxide glasses and dense films.", "g_per_cm3": 4.91}, "thermal_conductivity": {"method": "Calculated by the harmonic theory of Allen and Feldman, in r²SCAN+rVV10 without spin, by our plane-wave PAW DFT code. That relaxed the cell's atoms again at its volume, to 0.003 eV/Å, and found its force constants by perturbation theory, at 500 eV and Γ. They were interpolated to 4×4×4 wavevectors, with the long-ranged forces of the Born charges. A mode's diffusivity sums its couplings to the others by the heat flux, and we gave that sum's delta function a Gaussian's standard deviation of 1.1 meV, which is four spacings of the lower half of the modes. The modes have Bose–Einstein statistics, and the structure is frozen at every temperature. Anharmonicity, the long free paths of sound waves, any electrons' heat and a film's interfaces are left out.", "known_error": "It usually reads low, and it failed its check on films. For about 55 bulk oxide glasses at room temperature, it gave a median 0.8 of the measured value, and 0.65 to 1.1 for eight in ten. About a quarter of those were measured as diffusivities, which we multiplied by our own heat capacities. For 19 oxide and nitride films the median was 0.8 too, but that range was 0.5 to 1.6, and it predicted the changes between one laboratory's films no better than assuming none. In–Zn and In–Ga–Zn oxides read 0.45 to 0.75, and no oxide of Hf or Zr could be checked. Other temperatures are nearly unchecked, and the cold values can be much lower still, as Si₃N₄'s was at 100 K.", "at_300_k_w_per_m_k": 0.776, "along_x_y_and_z_at_300_k_w_per_m_k": [0.765, 0.733, 0.831], "by_temperature_w_per_m_k": {"100 K": 0.448, "150 K": 0.586, "200 K": 0.674, "250 K": 0.734, "300 K": 0.776, "400 K": 0.829, "500 K": 0.86, "600 K": 0.878}}, "dielectric_response": {"method": "Perturbation theory in r²SCAN+rVV10 by our DFT code, on a shifted 2×2×2 mesh, with the ions' part from the harmonic modes at Γ. One soft mode can dominate that part in a cell.", "known_error": "These weren't themselves checked against measurements. In 356 oxide cells both constants were a median 2% above those of a method in VASP, whose static constant erred by about 25% against measured oxides. That one was 1.6 to 1.8 times too high for five of nine films with much La or Zr, and only 0.4 to 0.6 of the four highest measured constants, those of Nb₂O₅, SrTa₂O₆, LaLuO₃ and a bismuth borate.", "electronic_dielectric_constant": 3.52, "static_dielectric_constant": 11.4, "mean_born_charges_e": {"O": -1.91, "Si": 3.27, "Sn": 3.95, "Zn": 2.17}}, "run_times": ["r²SCAN+rVV10 relaxation, perturbation theory with a field and Allen–Feldman sums in our DFT code (100 atoms): 502 s on 16 vCPUs (AMD EPYC)."]}